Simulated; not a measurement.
{"formula": "Ti4GeSi3", "space_group": "P2_1/m", "property": "thermal expansion", "method": {"name": "the quasi-harmonic approximation to first order (Grüneisen's relation), by finite displacements in r²SCAN", "program": "The DFT code for the forces and stresses, with our own scripts for the phonons and their sums", "known_error": "In our test of r²SCAN on 24 metals, mostly elements, the mean coefficient near 300 K was typically 10% from the measured one, and nine in ten were within 27%, while along an axis r²SCAN and PBEsol differed by up to 7 × 10⁻⁶/K in seven metals, and by 17 in a layered one."}, "notes": ["The phonons are frozen waves at 4 special wavevectors, in supercells of up to 32 atoms, with the crystal pulled and pushed by up to 0.8%.", "The modes and the stiffness are kept as at 0 K, so above 300 K a real crystal's coefficient usually rises further than these do.", "The full quasi-harmonic approximation, which lets the crystal soften as it swells and here, as a simplification, takes each frequency as a straight line in the strain, is no surer than the first order.", "The listed modes are at the volume of 0 K, and their Grüneisen parameters are for pressure from all sides. A single mode's is less sure than a group's, above all at a low frequency.", "In a metal the axes are much less sure than their mean.", "Left out are defects, melting and other changes of phase, and any anharmonicity beyond the modes' shift with strain.", "A mean coefficient is over the directions, and at one temperature unless a range is named. The bulk moduli are Reuss's bound. Those at 0 and 300 K are the static lattice's at those temperatures' volumes, so they have only the softening that comes from swelling. The modes are grouped by frequency, and their Grüneisen parameters are weighted by heat capacity. Those, the thermal pressures and any compliances are at the volume of 0 K with zero-point motion, and the mean coefficient is the thermal pressure over three times the modulus there.", "Wavevectors q are in the reciprocal axes of the conventional cell."], "structure": {"cell": {"a": 5.018, "b": 3.649, "c": 13.133, "beta": 90.07}, "sites": [["Ti", "2e", 0.1252, 0.25, 0.0842], ["Ti", "2e", 0.1288, 0.25, 0.5871], ["Ti", "2e", 0.3662, 0.25, 0.8399], ["Ti", "2e", 0.3715, 0.25, 0.3413], ["Ge", "2e", 0.847, 0.25, 0.7737], ["Si", "2e", 0.6423, 0.25, 0.0223], ["Si", "2e", 0.6446, 0.25, 0.5214], ["Si", "2e", 0.8465, 0.25, 0.2735]], "relaxed_in": "r²SCAN", "starting_structure": "an ordered model of a disordered alloy, made by putting other elements into a structure from the Materials Project or the Crystallography Open Database and relaxing it with the learned potential PET-OMat"}, "values": {"mean_linear_expansion_at_300_K_1e-6_per_K": 8.6, "expansion_by_axis_at_300_K_1e-6_per_K": {"a": 7.1, "b": 8.3, "c": 10.3}, "principal_expansions_at_300_K_1e-6_per_K": [7.1, 8.3, 10.3], "mean_linear_expansion_by_temperature_1e-6_per_K": {"100 K": 3.6, "200 K": 7.2, "300 K": 8.6, "400 K": 9.2, "500 K": 9.5, "700 K": 9.8, "1000 K": 10.1, "1300 K": 10.2}, "mean_linear_expansion_from_300_to_1000_K_1e-6_per_K": 9.6, "fully_quasi_harmonic_expansion_at_300_K_1e-6_per_K": 8.9, "electrons_part_of_expansion_1e-6_per_K": 0.1, "mean_gruneisen_parameter_at_300_K": 1.57, "mean_frequency_by_third_of_the_modes_cm-1": {"lowest": 166, "middle": 264, "highest": 382}, "gruneisen_parameter_by_third_of_the_modes": {"lowest": 1.4, "middle": 1.7, "highest": 1.6}, "part_of_mean_expansion_by_third_of_the_modes_1e-6_per_K": {"lowest": 2.8, "middle": 3.2, "highest": 2.5}, "thermal_pressure_at_300_K_MPa_per_K": 3.7, "zero_point_swelling_percent_of_volume": 0.58, "volume_at_300_K_Å3_per_atom": 15.19, "density_at_300_K_g_per_cm3": 4.76, "static_bulk_modulus_GPa": 148, "bulk_modulus_at_0_K_GPa": 146, "bulk_modulus_at_300_K_GPa": 143, "heat_capacity_at_constant_pressure_at_300_K_J_per_K_mol_atoms": 21.9, "specific_heat_at_300_K_J_per_g_K": 0.504, "electrons_part_of_heat_capacity_J_per_K_mol_atoms": 0.2, "calculated_wavevectors": [{"at": "q = (0, 0, 1/2)", "percent_of_zone": 25.0, "modes_as_cm-1_and_gruneisen_parameter": [[53, 1.3], [55, 1.3], [68, 1.9], [69, 1.9], [82, 1.7], [84, 1.6], [136, 1.2], [138, 1.1], [170, 1.43], [174, 1.67], [176, 1.93], [182, 1.78], [187, 1.6], [194, 1.71], [195, 2.01], [197, 1.93], [200, 1.58], [223, 1.71], [226, 1.97], [232, 1.97], [239, 1.69], [241, 1.68], [244, 1.61], [248, 1.93], [266, 1.83], [268, 1.88], [279, 1.7], [289, 1.69], [291, 1.83], [293, 1.71], [339, 1.72], [339, 1.44], [341, 1.6], [345, 1.62], [347, 1.41], [347, 1.5], [355, 1.54], [357, 1.55], [376, 1.6], [376, 1.62], [385, 1.74], [386, 1.53], [387, 1.73], [389, 1.48], [408, 1.55], [417, 1.49], [447, 1.62], [453, 1.59]]}, {"at": "q = (1/2, 0, 1/2)", "percent_of_zone": 25.0, "modes_as_cm-1_and_gruneisen_parameter": [[122, 1.3], [125, 1.3], [129, 1.4], [132, 1.5], [133, 1.3], [138, 1.2], [149, 1.6], [151, 1.6], [176, 1.46], [177, 1.51], [190, 1.57], [193, 1.52], [207, 2.0], [215, 1.96], [220, 1.53], [221, 2.02], [223, 1.99], [229, 1.75], [231, 1.75], [237, 1.71], [240, 1.56], [247, 1.83], [249, 1.95], [260, 1.71], [266, 1.8], [266, 1.81], [273, 1.87], [281, 1.83], [281, 1.7], [284, 1.83], [310, 1.63], [316, 1.57], [340, 1.38], [340, 1.67], [342, 1.34], [343, 1.66], [351, 1.68], [354, 1.68], [365, 1.42], [365, 1.5], [378, 1.61], [380, 1.57], [391, 1.7], [392, 1.71], [404, 1.49], [413, 1.42], [448, 1.6], [454, 1.56]]}, {"at": "q = (0, 1/2, 1/2)", "percent_of_zone": 25.0, "modes_as_cm-1_and_gruneisen_parameter": [[138, 1.1], [138, 1.1], [147, 0.9], [147, 0.9], [158, 1.2], [158, 1.2], [170, 0.91], [170, 0.91], [183, 1.25], [183, 1.25], [189, 1.28], [189, 1.28], [206, 1.45], [206, 1.45], [218, 1.49], [218, 1.49], [227, 1.57], [227, 1.57], [233, 1.72], [233, 1.72], [254, 1.72], [254, 1.72], [262, 1.79], [262, 1.79], [269, 1.69], [269, 1.69], [277, 1.82], [277, 1.82], [289, 1.64], [289, 1.64], [324, 1.49], [324, 1.49], [327, 1.54], [327, 1.54], [338, 1.48], [338, 1.48], [360, 1.55], [360, 1.55], [373, 1.58], [373, 1.58], [375, 1.69], [375, 1.69], [406, 1.64], [406, 1.64], [446, 1.57], [446, 1.57], [452, 1.54], [452, 1.54]]}, {"at": "q = (1/2, 1/2, 1/2)", "percent_of_zone": 25.0, "modes_as_cm-1_and_gruneisen_parameter": [[140, 0.8], [140, 0.8], [162, 0.9], [162, 0.9], [174, 1.21], [174, 1.21], [177, 1.32], [177, 1.32], [204, 1.53], [204, 1.53], [208, 1.45], [208, 1.45], [214, 1.6], [214, 1.6], [220, 1.41], [220, 1.41], [235, 1.57], [235, 1.57], [241, 1.64], [241, 1.64], [250, 1.72], [250, 1.72], [259, 1.79], [259, 1.79], [267, 1.67], [267, 1.67], [273, 1.77], [273, 1.77], [291, 1.82], [291, 1.82], [315, 1.51], [315, 1.51], [320, 1.59], [320, 1.59], [331, 1.53], [331, 1.53], [354, 1.66], [354, 1.66], [364, 1.57], [364, 1.57], [373, 1.59], [373, 1.59], [404, 1.62], [404, 1.62], [445, 1.55], [445, 1.55], [450, 1.52], [450, 1.52]]}]}, "ground_state": {"method": "r²SCAN", "program": "dft", "energy_above_hull_meV_per_atom": 14, "magnetic_order": "none"}, "notes_on_the_results": {"notes": ["As a check, a set that samples the zone more coarsely (2 special wavevectors, in supercells of up to 32 atoms) gives a mean coefficient of 8.6 × 10⁻⁶/K and a mean Grüneisen parameter of 1.57, both at 300 K. In one direction the two sets' coefficients differ by up to 1.2 × 10⁻⁶/K. Both sets were chosen by the learned potentials PET-OMAD and PET-MAD, which give 8.5 and 8.1 × 10⁻⁶/K for the mean coefficient at 300 K, on structures that the potentials relaxed and DFT didn't.", "In the coarser set of wavevectors, the Grüneisen parameters of the groups of modes differ by up to 0.01, and their mean frequencies by up to 7%.", "No mode at these wavevectors has a negative Grüneisen parameter.", "In so low a symmetry the expansion's principal directions needn't be the cell's axes. That of the lowest coefficient lies at 3° to a, 90° to b and 87° to c, and that of the highest at 87° to a, 90° to b and 3° to c. At the rate that holds at 300 K, β changes by −0.02° for each 1000 K.", "In DFT the crystal has no imaginary mode at the wavevectors that were calculated for these numbers, near the volume that zero-point motion gives it. The electrons are smeared by 0.25 eV, which can hide an instability that comes from states near the Fermi level. The crystal is stable throughout the zone in the learned potentials PET-OMAD, PET-MAD and PET-OMat, on structures that the potentials relaxed and DFT didn't.", "A separate calculation of its harmonic spectrum, by frozen waves, found no imaginary mode at its own wavevectors."]}, "run_times": {"this_property": ["The learned potential PET-OMAD, relaxation, and quasi-harmonic phonons in supercells (16-atom unit cell): 2.0 min on 16 vCPUs (AMD EPYC).", "The learned potential PET-MAD, relaxation, and quasi-harmonic phonons in supercells (16-atom unit cell): 2.1 min on 16 vCPUs (AMD EPYC).", "The learned potential PET-OMat, relaxation, and quasi-harmonic phonons in supercells (16-atom unit cell): 92 s on 16 vCPUs (AMD EPYC).", "r²SCAN single point, 132 runs: from 12 s (16 atoms, 160 k-points) to 3.4 min (32 atoms, 72 k-points) on 16 vCPUs, summing to 2.6 h.", "r²SCAN single point, 338 runs: from 21 s (16 atoms, 160 k-points) to 16 min (32 atoms, 72 k-points) on 4 vCPUs, summing to 20 h.", "r²SCAN single point, 42 runs (32 atoms): from 4 s (56 k-points) to 5 s (72 k-points) on one H100 GPU, summing to 2.8 min.", "Together these used 123 vCPU-hours and 2.8 min of an H100."]}}